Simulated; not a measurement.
{"formula": "Sr4Ta2O9", "space_group": "P-3c1", "property": "lattice thermal conductivity", "of": {"temperature_K": 600}, "method": {"name": "the phonons' Boltzmann equation with three-phonon, four-phonon and isotope scattering, and wave-like tunnelling between branches, on forces from r²SCAN", "program": "The DFT code, phono3py 4.13 and FourPhonon 1.3, with our own scripts for the force constants", "known_error": "In our tests near 300 K, some in PBEsol, crystals that were too anharmonic for this method or had imaginary modes came out at 0.3 to 4 times the measured value."}, "notes": ["The crystal is taken as perfectly ordered, and any mixing of its elements on one kind of site, as in a solid solution, would usually lower the conductivity, and greatly if their masses differ widely.", "An element's sites are numbered in the order in which the structure lists them.", "Wavevectors q are in the reciprocal axes of the conventional cell.", "The values leave out spin–orbit coupling.", "The remaining notes are on the crystal's structure and ground state.", "In a wide-gap oxide of Ti, V, Nb, Ta, Mo or W, the gap in r²SCAN is typically 0 to 15% below the measured edge of absorption, by our tests."], "caution": "Some of these results are doubtful; see the notes after them.", "values": {"conductivity_W_per_m_K": null}, "structure": {"cell": {"a": 5.905, "c": 15.168}, "sites": [["Sr", "4d", "1/3", "2/3", 0.0286], ["Sr", "4d", "1/3", "2/3", 0.3008], ["Ta", "4c", 0, 0, 0.1487], ["O", "6f", 0.2478, 0, 0.25], ["O", "12g", 0.0437, 0.3103, 0.9079]], "relaxed_in": "r²SCAN", "starting_structure": "a calculated one from the Materials Project"}, "ground_state": {"method": "r²SCAN", "program": "dft", "energy_above_hull_meV_per_atom": 42, "magnetic_order": "none"}, "notes_on_the_results": {"notes": ["The conductivity isn't settled, since at 600 K the calculated widths of its phonons are on average 8.1% of their frequencies, and we trust this perturbation theory only up to 8%. The fitted force constants give no imaginary phonon.", "The solution itself came to 1.26 W/(m K), as a mean over directions. That and the figures below may be far off, and count as no values. In our tests, crystals that were too anharmonic mostly came out at 0.4 to 0.9 times their measured conductivities, but CuI at 4 times. The force constants were fitted to the forces in 48 randomly displaced supercells, with Born charges found by perturbation theory with r²SCAN.", "By direction, the solution came to 1.23 W/(m K) in the plane of a and b, and 1.33 along c.", "The heat capacity is 2.55 MJ/(m³ K). In displacements as large as classical thermal motion's, the cubic forces are 22% of the harmonic ones. The strongest bonds set that figure, which says little of a loosely held atom. Over all the modes, most of which carry little heat, the phonons' widths are on average 8.1% of their frequencies. Four-phonon collisions make 11% of the scattering of those that carry the heat.", "Half of the heat is carried by phonons below 47 cm⁻¹, and nine tenths below 331, in a spectrum that reaches 757. Half is carried by free paths of over 4.6 nm, in modes that hold 1.0% of the heat capacity. Half is carried by phonons that are faster than 2.3 km/s, and half by those that live longer than 2.2 ps. These medians follow whichever modes still carry the heat, so more scattering can raise them.", "By frequency, in steps of 50 cm⁻¹ from zero, the shares of the heat are 54, 22, 8, 4, 1, 1, 1, 1, 1 and 3%, with 5% above 500. By branch, counted from the lowest at each wavevector, the first 6 carry 20, 23, 5, 9, 8 and 3%, and the other 84 together 32%.", "These are the 8 modes with the largest shares of the heat on this mesh of 147 wavevectors, each with its number of equivalent wavevectors, its frequency, speed and lifetime, and their joint share: branch 2 at q = (1/7, 0, 0), ×6, 24 cm⁻¹, 2.6 km/s, 11 ps, 7.8%; branch 2 at q = (1/7, 0, 1/3), ×6, 33 cm⁻¹, 2.9 km/s, 8.4 ps, 6.1%; branch 1 at q = (0, 1/7, 1/3), ×6, 32 cm⁻¹, 2.6 km/s, 8.6 ps, 5.0%; branch 5 at q = (0, 0, 1/3), ×2, 35 cm⁻¹, 4.5 km/s, 7.2 ps, 4.7%; branch 1 at q = (1/7, 0, 0), ×6, 21 cm⁻¹, 2.1 km/s, 6.9 ps, 3.5%; branch 4 at q = (0, 1/7, 1/3), ×6, 50 cm⁻¹, 2.3 km/s, 7.4 ps, 2.5%; branch 1 at q = (1/7, 1/7, 1/3), ×12, 41 cm⁻¹, 2.3 km/s, 2.8 ps, 2.1%; branch 1 at q = (1/7, 0, 1/3), ×6, 27 cm⁻¹, 2.2 km/s, 4.8 ps, 2.0%. The modes nearest Γ also stand for the longer waves that the mesh misses, so their shares, and those of the lowest frequencies, depend on the mesh.", "It would be 7% higher without four-phonon scattering, the same with one isotope of each element, and 1% lower by relaxation times, which treat every collision as resisting the flow. Tunnelling between modes gives 47% of it, or 0.60 W/(m K), which is left out of the shares of the heat above. Our own correction for the longest sound waves, which phono3py's mesh samples poorly, gives 8% of the conductivity. In grains of 100 nm, whose walls scatter every phonon, it is 1.20 W/(m K), or 95% as much. That includes 0.60 W/(m K) of tunnelling, which was calculated again with the walls' scattering added to the modes' widths. Of the heat in those grains, tunnelling aside, half is carried below 50 cm⁻¹ and nine tenths below 384, and the lowest three branches carry 45%. With tunnelling, the conductivity within such a grain is 1.18 W/(m K) along a, 1.18 along b and 1.23 along c. Tunnelling isn't calculated again for the mean values without four-phonon scattering and with one isotope of each element, but is held at 0.60 W/(m K).", "By the fitted force constants, the lowest optical mode at Γ is 52 cm⁻¹, moving the atoms mostly perpendicular to c, with 46% of its kinetic energy on Ta, 36% on Sr (33% on Sr2) and 18% on O; and the lowest mode of the waves that double the cell, at M, is 17 cm⁻¹, with 43% of its kinetic energy on Ta, 36% on O (19% on O2 and 18% on O1) and 20% on Sr (11% on Sr2). Under 40 cm⁻¹ the fit can be off by tens of cm⁻¹, and can hide a weak instability. A mode can be low because its atoms are heavy, so these shares needn't show which atom is held most loosely.", "At 600 K its phonons are strongly damped. Heat then also shifts their frequencies, which is left out, and can change the value by a third or more.", "In its harmonic spectrum, by frozen waves, a mode at Γ or on the zone's boundary is too soft, beside the calculation's noise, to be sure of its frequency or that it's real.", "The remaining notes are on the crystal's structure and ground state.", "The crystal lies 42 meV per atom above another structure of this formula, one from Alexandria in space group P2_1/c."]}, "run_times": {"this_property": ["Drawing of randomly displaced supercells: 3 s on 4 vCPUs (AMD EPYC).", "r²SCAN single point, 52 runs: from 11 s (90 atoms, 3 k-points) to 53 s (150 atoms, 6 k-points) on 16 vCPUs, summing to 20 min.", "r²SCAN DFPT permittivity and Born charges with their ground state (30 atoms, 36 k-points, further k-points of its own for the field's response): 13 s on 16 vCPUs (AMD EPYC).", "phono3py and FourPhonon, phonon Boltzmann transport with three-phonon scattering and randomly sampled four-phonon processes, after a fit of force constants to given forces (30 atoms, 147 three-phonon q-points): 4.3 min on 16 vCPUs (AMD EPYC).", "Together these used 6.6 vCPU-hours."]}}